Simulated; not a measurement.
{"formula": "Li2SeO4", "space_group": "R-3", "property": "lattice thermal conductivity", "of": {"temperature_K": 300}, "method": {"name": "the phonons' Boltzmann equation with three-phonon, four-phonon and isotope scattering, and wave-like tunnelling between branches, on forces from r²SCAN", "program": "The DFT code, phono3py 4.13 and FourPhonon 1.3, with our own scripts for the force constants", "known_error": "In our test of r²SCAN near 300 K on 44 crystals that are bonded in three dimensions, it lay typically 13% above single crystals' measured values and 50% above polycrystals', and one in ten was off by a factor of 2."}, "notes": ["The conductivity is a mean over directions, for the perfect lattice as it is at 0 K, whether or not that survives to this temperature.", "The force constants were fitted to the forces in 48 randomly displaced supercells, with Born charges found by perturbation theory with r²SCAN.", "The strongest bonds set the cubic forces' share, which says little of a loosely held atom.", "The carriers' medians are weighted by the heat that each mode carries, and that of the free path needn't be the product of the other two. These medians follow whichever modes still carry the heat, so more scattering can raise them.", "Branches are counted from the lowest at each wavevector.", "The phonons' mesh has 135 wavevectors, and a listed mode's share of the heat is that of all its equivalent wavevectors together. The modes nearest Γ also stand for the longer waves that the mesh misses, so their shares, and those of the lowest frequencies, depend on the mesh. The four-phonon rates are sampled at random, so the lifetime and share of a mode that is scattered mostly that way can be far off.", "Tunnelling between branches is in the conductivity, and is left out of the shares of the heat and of the medians.", "An element's sites are numbered in the order in which the structure lists them.", "Wavevectors q are in the reciprocal axes of the conventional cell. After ≡ comes the shortest equivalent one.", "The remaining notes are on the crystal's structure and ground state.", "The gap in r²SCAN is typically 20 to 30% too narrow, by our tests."], "structure": {"cell": {"a": 13.954, "c": 9.306}, "sites": [["Li", "18f", 0.0163, 0.2081, 0.0856], ["Li", "18f", 0.0196, 0.212, 0.4154], ["Se", "18f", 0.0147, 0.2126, 0.7503], ["O", "18f", 0.0039, 0.3244, 0.7486], ["O", "18f", 0.0786, 0.2086, 0.8967], ["O", "18f", 0.0812, 0.2094, 0.606], ["O", "18f", 0.1042, 0.215, 0.2501]], "relaxed_in": "r²SCAN", "starting_structure": "a measured one from the Crystallography Open Database"}, "values": {"conductivity_W_per_m_K": 4.2, "conductivity_by_axis_W_per_m_K": {"a": 3.5, "b": 3.5, "c": 5.6}, "isotopically_pure_conductivity_W_per_m_K": 4.2, "conductivity_in_100_nm_grains_W_per_m_K": 2.8, "conductivity_by_axis_within_one_100_nm_grain_W_per_m_K": {"a": 2.3, "b": 2.3, "c": 3.9}, "frequency_below_which_heat_is_carried_in_100_nm_grains_cm-1": {"50%": 54, "90%": 160}, "percent_of_heat_by_the_lowest_three_branches_in_100_nm_grains": 67, "lattice_thermal_diffusivity_mm2_per_s": 1.8, "isochoric_heat_capacity_MJ_per_m3_K": 2.34, "heat_carriers": {"median_free_path_nm": 48, "median_speed_km_per_s": 2.5, "median_lifetime_ps": 16, "percent_of_heat_capacity_that_carries_half_the_heat": 0.68}, "frequency_below_which_heat_is_carried_cm-1": {"50%": 45, "90%": 110}, "percent_of_heat_by_frequency_cm-1": {"0 to 40": 37, "40 to 60": 35, "60 to 80": 9, "80 to 100": 5, "100 to 120": 4, "120 to 140": 1, "140 to 160": 1, "160 to 180": 0, "180 to 200": 1, "over 200": 5}, "percent_of_heat_by_branch": {"1": 30, "2": 30, "3": 17, "4": 2, "5": 1, "6": 2, "7 to 126": 17}, "modes_that_carry_the_most_heat": [{"branch": 1, "at": "q = (1/3, 0, 0)", "equivalent_wavevectors": 6, "frequency_cm-1": 21, "speed_km_per_s": 2.5, "lifetime_ps": 60, "percent_of_heat": 6.9}, {"branch": 3, "at": "q = (1/3, 0, 0)", "equivalent_wavevectors": 6, "frequency_cm-1": 44, "speed_km_per_s": 4.4, "lifetime_ps": 16, "percent_of_heat": 5.9}, {"branch": 2, "at": "q = (1/3, 0, 0)", "equivalent_wavevectors": 6, "frequency_cm-1": 23, "speed_km_per_s": 2.5, "lifetime_ps": 43, "percent_of_heat": 5.1}, {"branch": 2, "at": "q = (1/3, 0, 1/5)", "equivalent_wavevectors": 6, "frequency_cm-1": 36, "speed_km_per_s": 3.0, "lifetime_ps": 27, "percent_of_heat": 3.7}, {"branch": 1, "at": "q = (0, 1/3, 1/5)", "equivalent_wavevectors": 6, "frequency_cm-1": 30, "speed_km_per_s": 2.6, "lifetime_ps": 35, "percent_of_heat": 3.6}, {"branch": 2, "at": "q = (0, 1/3, 1/5)", "equivalent_wavevectors": 6, "frequency_cm-1": 35, "speed_km_per_s": 2.9, "lifetime_ps": 28, "percent_of_heat": 3.6}, {"branch": 3, "at": "q = (0, 1/3, 1/5)", "equivalent_wavevectors": 6, "frequency_cm-1": 56, "speed_km_per_s": 4.3, "lifetime_ps": 12, "percent_of_heat": 3.2}, {"branch": 1, "at": "q = (1/3, 0, 1/5)", "equivalent_wavevectors": 6, "frequency_cm-1": 28, "speed_km_per_s": 2.4, "lifetime_ps": 35, "percent_of_heat": 3.2}], "heat_capacity_weighted_anharmonic_linewidth_percent_of_frequency": 2.1, "cubic_forces_at_classical_thermal_displacements_percent_of_harmonic": 17, "four_phonon_percent_of_heat_carrying_phonons_scattering": 17, "tunnelling_percent_of_conductivity": 13}, "ground_state": {"method": "r²SCAN", "program": "dft", "energy_above_hull_meV_per_atom": 0, "magnetic_order": "none"}, "notes_on_the_results": {"notes": ["The conductivity would be 20% higher without four-phonon scattering, and unchanged in the relaxation-time approximation.", "Our own correction for the longest sound waves, which phono3py's mesh samples poorly, gives 16% of the conductivity.", "The grains' walls are taken to scatter every phonon. The conductivity in grains includes 0.55 W/(m K) of tunnelling, which was calculated again with the walls' scattering added to the modes' widths. The values by axis within one grain include tunnelling.", "Tunnelling isn't calculated again for the mean values without four-phonon scattering and with one isotope of each element, but is held at 0.54 W/(m K).", "By the fitted force constants, the lowest optical mode at Γ is 69 cm⁻¹, moving the atoms mostly perpendicular to c, with 51% of its kinetic energy on O (16% on O3 and 13% on O2) and 45% on Se; and the lowest mode of the waves that double the cell, at q = (0, 1/2, 1) ≡ (1/2, 1/2, 0), is 40 cm⁻¹, moving the atoms mostly perpendicular to c, with 49% of its kinetic energy on Se and 43% on O (11% on O3 and 11% on O4). Under 40 cm⁻¹ the fit can be off by tens of cm⁻¹, and can hide a weak instability. A mode can be low because its atoms are heavy, so these shares needn't show which atom is held most loosely.", "A separate calculation of its harmonic spectrum, by frozen waves, found no imaginary mode at its own wavevectors."]}, "run_times": {"this_property": ["Drawing of randomly displaced supercells: 4 s on 4 vCPUs (AMD EPYC).", "r²SCAN single point, 52 runs: from 7 s (168 atoms, 2 k-points) to 87 s (210 atoms, 4 k-points) on 16 vCPUs, summing to 27 min.", "r²SCAN DFPT permittivity and Born charges with their ground state (42 atoms, 3×3×3 k-mesh, further k-points of its own for the field's response): 48 s on 16 vCPUs (Intel Xeon).", "phono3py and FourPhonon, phonon Boltzmann transport with three-phonon scattering and randomly sampled four-phonon processes, after a fit of force constants to given forces (42 atoms, 135 three-phonon q-points): 13 min on 16 vCPUs (AMD EPYC).", "Together these used 11 vCPU-hours."]}}